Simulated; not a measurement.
{"formula": "ZnSeO3", "space_group": "P2_1/c", "property": "elastic stiffness", "method": {"name": "r²SCAN, from the stresses under strains of about 1% with the atoms relaxed, at 0 K", "program": "dft", "known_error": "In our tests of r²SCAN on semiconductors and insulators without moments, the bulk modulus was typically 6% from the measured one (167 crystals), and the shear modulus 4%, mostly too high (57)."}, "notes": ["The constants are the independent ones, in Voigt's notation, with x along a and y in the plane of a and b.", "The first three moduli are a polycrystal's, as Hill's means of Reuss's and Voigt's bounds, and they give the sound speeds and the Debye temperature. The hydrostatic bulk modulus is a single crystal's, in the limit of zero pressure. The minimum conductivity is Cahill's estimate of what vibrations alone would carry in the same solid fully disordered, at high temperature, and isn't the crystal's.", "An elastically stable crystal can still have unstable vibrations.", "The remaining notes are on the crystal's structure and ground state.", "The gap in r²SCAN is typically 20 to 30% too narrow, by our tests."], "caution": "The crystal's structure or ground state is in some doubt; see the notes after the results.", "values": {"bulk_modulus_GPa": 49.7, "shear_modulus_GPa": 22.5, "young_modulus_GPa": 58.6, "poisson_ratio": 0.3, "elastically_stable": true, "elastic_constants_GPa": {"C11": 83.8, "C12": 40.1, "C13": 45.0, "C22": 65.8, "C23": 37.2, "C33": 90.3, "C44": 25.8, "C55": 38.4, "C66": 24.6, "C15": 29.7, "C25": 2.9, "C35": 19.6, "C46": 8.7}, "density_g_per_cm3": 4.48, "hydrostatic_bulk_modulus_GPa": 45.5, "bulk_modulus_bounds_GPa": [45.5, 53.8], "shear_modulus_bounds_GPa": [19.4, 25.6], "universal_anisotropy_index": 1.8, "bulk_over_shear_modulus": 2.21, "young_moduli_along_x_y_z_GPa": [37.6, 37.5, 58.7], "linear_compressibilities_along_x_y_z_per_TPa": [9.41, 6.52, 6.06], "longitudinal_sound_speed_km_per_s": 4.22, "transverse_sound_speed_km_per_s": 2.24, "mean_sound_speed_km_per_s": 2.5, "debye_temperature_K": 307, "minimum_lattice_thermal_conductivity_W_per_m_K": 0.82}, "measured": ["Measured on ZnSeO3 (α): density 3.94 g/cm³.", "Measured on ZnSeO3 (orthorhombic): density 4.75 g/cm³ (calculated from X-ray cell)."], "structure": {"cell": {"a": 5.157, "b": 9.843, "c": 5.875, "beta": 107.19}, "sites": [["Zn", "4e", 0.2222, 0.1845, 0.3388], ["Se", "4e", 0.2943, 0.604, 0.6379], ["O", "4e", 0.0128, 0.7031, 0.5219], ["O", "4e", 0.2048, 0.5139, 0.8459], ["O", "4e", 0.4809, 0.2195, 0.6885]], "relaxed_in": "r²SCAN", "starting_structure": "a guess, made by putting other elements into another crystal's structure, and relaxing or resizing it with learned potentials"}, "ground_state": {"method": "r²SCAN", "program": "dft", "energy_above_hull_meV_per_atom": 17, "magnetic_order": "none"}, "notes_on_the_results": {"notes": ["The remaining notes are on the crystal's structure and ground state.", "The crystal's relaxation moved far from the starting structure.", "The crystal lies 17 meV per atom above another structure of this formula, a measured one (COD 9017370) in space group Pbca."]}, "run_times": {"this_property": ["r²SCAN relaxation in a fixed cell for the elastic constants, 9 runs (20 atoms, 90 k-points): from 14 s (1 step) to 65 s (6 steps) on 16 vCPUs, summing to 5.7 min."]}}